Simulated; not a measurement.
{"formula": "BaCaMn2O5", "space_group": "P4/mmm", "property": "phonon spectrum", "method": {"name": "harmonic phonons by finite displacements in r²SCAN+U", "program": "The DFT code for the forces and phonopy 4.13 for the interpolation, with our own scripts for the force constants and sums", "known_error": "In our tests of r²SCAN on magnetic insulators, mostly with a U, the highest optical frequency at Γ, without any longitudinal shift, was typically 1% from the measured one and at worst 35% (17 crystals), and the entropy, which lacks the spins' part, up to 22% too low (4)."}, "notes": ["The force constants are from frozen waves at 8 distinct wavevectors, on a superlattice that is at least 10 Å across.", "The LO–TO splitting is from Born charges and ε∞ found by perturbation theory with PBEsol+U, on the crystal as relaxed in PBEsol+U, with a U of 3.9 eV on Mn, so the longitudinal modes and the highest frequency are less sure than the rest.", "The optical frequencies at Γ are without the shift of the longitudinal modes.", "The sums over the modes are given whether or not the crystal survives to each temperature, and leave out anharmonicity, thermal expansion and the spins' part.", "An instability between the calculated wavevectors could be missed, as could a weak one to a uniform strain.", "The Debye temperature is that of a Debye spectrum with the same mean frequency, and can lie far from the usual one, which rests on the sound waves.", "The dispersion's lines are in the reciprocal axes of the conventional cell, and run from Γ up to the wave that doubles the primitive cell. A point with * is interpolated, which is least sure for the lowest branches, and can make a real mode imaginary. At ζ = 0 the longitudinal modes have their shift for that direction.", "The remaining notes are on the crystal's structure and ground state.", "In our tests on oxides, the gap in r²SCAN with a U missed measured ones by 0.5 eV on average, and was about as often too wide as too narrow.", "r²SCAN+U can choose the wrong magnetic order, or give one to a crystal that really has none."], "caution": "The crystal's structure or ground state is in some doubt; see the notes after the results.", "values": {"has_imaginary_modes": false, "highest_frequency_cm-1": 728, "optical_frequencies_at_gamma_cm-1": [122, 122, 134, 151, 151, 198, 229, 235, 235, 270, 297, 300, 300, 323, 344, 344, 348, 348, 435, 515, 515, 522, 522, 530], "highest_longitudinal_frequency_at_gamma_cm-1": 697, "frequencies_at_zone_boundary_cm-1": {"Z": [62, 62, 94, 94, 99, 151, 155, 155, 181, 211, 237, 237, 291, 300, 300, 301, 345, 345, 346, 346, 419, 453, 516, 516, 521, 521, 573], "X": [87, 103, 133, 153, 175, 201, 217, 219, 228, 249, 256, 267, 300, 305, 316, 340, 348, 353, 354, 412, 415, 468, 475, 485, 496, 650, 677], "R": [89, 103, 139, 155, 163, 202, 202, 215, 229, 231, 255, 294, 303, 328, 328, 339, 340, 351, 351, 374, 450, 462, 470, 488, 494, 645, 678], "M": [89, 117, 117, 150, 181, 211, 211, 214, 234, 244, 244, 249, 249, 281, 349, 349, 359, 359, 397, 397, 438, 446, 450, 461, 492, 714, 727], "A": [94, 110, 110, 154, 177, 197, 197, 212, 216, 216, 229, 283, 305, 305, 325, 325, 372, 372, 392, 392, 439, 446, 460, 464, 483, 713, 726]}, "dispersion_cm-1": {"(ζ, 0, 0)": {"ζ = 0": [0, 0, 0, 122, 127, 134, 151, 151, 198, 229, 235, 237, 270, 297, 301, 304, 323, 344, 348, 348, 420, 435, 515, 515, 522, 530, 697], "ζ = 1/4*": [71, 92, 115, 126, 152, 172, 197, 199, 214, 231, 232, 262, 267, 293, 313, 320, 336, 350, 354, 385, 421, 443, 480, 508, 514, 618, 700], "ζ = 1/2": [87, 103, 133, 153, 175, 201, 217, 219, 228, 249, 256, 267, 300, 305, 316, 340, 348, 353, 354, 412, 415, 468, 475, 485, 496, 650, 677]}, "(ζ, ζ, 0)": {"ζ = 0": [0, 0, 0, 122, 127, 134, 151, 151, 198, 229, 235, 237, 270, 297, 301, 304, 323, 344, 348, 348, 420, 435, 515, 515, 522, 530, 697], "ζ = 1/4": [84, 92, 122, 143, 160, 205, 206, 209, 225, 251, 252, 264, 275, 297, 305, 328, 332, 335, 349, 413, 418, 470, 475, 482, 492, 681, 723], "ζ = 1/2": [89, 117, 117, 150, 181, 211, 211, 214, 234, 244, 244, 249, 249, 281, 349, 349, 359, 359, 397, 397, 438, 446, 450, 461, 492, 714, 727]}, "(0, 0, ζ)": {"ζ = 0": [0, 0, 0, 122, 122, 151, 151, 156, 198, 229, 235, 235, 281, 297, 301, 301, 344, 344, 348, 348, 432, 435, 515, 515, 522, 522, 569], "ζ = 1/4*": [38, 38, 62, 111, 111, 153, 153, 155, 204, 205, 236, 236, 293, 294, 300, 300, 344, 344, 347, 347, 423, 447, 515, 515, 522, 522, 571], "ζ = 1/2": [62, 62, 94, 94, 99, 151, 155, 155, 181, 211, 237, 237, 291, 300, 300, 301, 345, 345, 346, 346, 419, 453, 516, 516, 521, 521, 573]}}, "density_of_states": {"bin_width_cm-1": 40, "percent_of_modes": [0, 1, 8, 6, 9, 12, 9, 10, 13, 5, 3, 9, 7, 0, 0, 1, 2, 4, 1]}, "mean_frequency_cm-1": 316, "mean_frequency_by_element_cm-1": {"Ba": 115, "Ca": 227, "Mn": 283, "O": 388}, "debye_temperature_of_the_mean_frequency_K": 607, "widest_gap_cm-1": 0, "zero_point_energy_meV_per_atom": 58.9, "vibrational_free_energy_meV_per_atom": {"50 K": 59, "100 K": 57, "200 K": 48, "298 K": 31, "600 K": -59, "1000 K": -235}, "vibrational_entropy_J_per_K_mol_atoms": {"50 K": 1.0, "100 K": 4.4, "200 K": 13.0, "298 K": 20.4, "600 K": 35.9, "1000 K": 48.2}, "isochoric_heat_capacity_J_per_K_mol_atoms": {"50 K": 2.5, "100 K": 8.3, "200 K": 16.5, "298 K": 20.2, "600 K": 23.5, "1000 K": 24.4}, "isochoric_specific_heat_at_298_K_J_per_g_K": 0.495, "mean_on_site_force_constant_N_per_m": {"Ba": 125, "Ca": 132, "Mn": 298, "O": 163}, "rms_displacement_along_one_axis_at_298_K_Å": {"Ba": 0.073, "Ca": 0.071, "Mn": 0.057, "O": 0.079}, "rms_displacement_along_one_axis_at_0_K_Å": {"Ba": 0.034, "Ca": 0.045, "Mn": 0.036, "O": 0.057}, "rms_displacement_by_axis_at_298_K_Å": {"Ba": {"c": 0.083, "perpendicular to c": 0.068}, "Ca": {"c": 0.074, "perpendicular to c": 0.069}, "Mn": {"c": 0.063, "perpendicular to c": 0.054}, "O": {"c": 0.09, "perpendicular to c": 0.073}}}, "structure": {"cell": {"a": 3.833, "c": 7.633}, "sites": [["Ba", "1a", 0, 0, 0], ["Ca", "1b", 0, 0, 0.5], ["Mn", "2h", 0.5, 0.5, 0.267], ["O", "1c", 0.5, 0.5, 0], ["O", "4i", 0, 0.5, 0.3009]], "relaxed_in": "r²SCAN+U (U = 1.7 eV on Mn)", "starting_structure": "a calculated one from the Alexandria database"}, "ground_state": {"method": "r²SCAN+U", "program": "dft", "energy_above_hull_meV_per_atom": 8, "magnetic_order": "antiferromagnetic"}, "notes_on_the_results": {"notes": ["The zone's boundary is listed only where a wave doubles the cell. The softest mode there has 68% of its kinetic energy on Ba, 19% on Mn and 13% on O, and moves the atoms mostly perpendicular to c. Ba moves furthest.", "The spectrum has no gap wider than 6 cm⁻¹.", "The forces are those of its calculated antiferromagnetic order at 0 K.", "The remaining notes are on the crystal's structure and ground state.", "In rougher runs, whose k-points may differ, another magnetic order lies only 2.9 meV per Mn above the one that is given, and has a gap in r²SCAN+U that is about 1.3 eV narrower."]}, "run_times": {"this_property": ["r²SCAN+U single point (18 atoms, 128 k-points, spin-polarised): 35 s on 4 vCPUs (Intel Xeon).", "r²SCAN+U single point, 38 runs (spin-polarised): from 12 s (18 atoms, 128 k-points) to 67 s (36 atoms, 64 k-points) on 16 vCPUs, summing to 23 min.", "PBEsol+U single point, 5 runs (18 atoms, spin-polarised): from 7 s (36 k-points, light settings) to 14 s (245 k-points) on 4 vCPUs, summing to 47 s.", "PBEsol+U search for the lowest filling of the orbitals, 2 runs (18 atoms, 18 k-points, spin-polarised, light settings): 5 to 7 s each on 4 vCPUs (Intel Xeon).", "PBEsol+U relaxation (18 atoms, 36 k-points, spin-polarised, 6 steps): 16 s on 4 vCPUs (Intel Xeon).", "PBEsol+U single point with band energies (18 atoms, 245 k-points, bands at 39 k-points, spin-polarised): 11 s on 16 vCPUs (AMD EPYC).", "PBEsol+U single point with band energies (18 atoms, 245 k-points, bands at 3 k-points, spin-polarised): 19 s on 4 vCPUs (Intel Xeon).", "PBEsol+U DFPT permittivity and Born charges with their ground state (18 atoms, 96 k-points, further k-points of its own for the field's response, spin-polarised): 26 s on 16 vCPUs (AMD EPYC).", "phonopy, phonon spectrum and thermal properties from given force constants (9 atoms): 2 s on 4 vCPUs (AMD EPYC).", "phonopy, phonon density of states from given force constants (9 atoms): 2 s on 4 vCPUs (AMD EPYC).", "phonopy, phonon dispersion from given force constants (9 atoms): 2 s on 4 vCPUs (AMD EPYC).", "Together these used 6.5 vCPU-hours."]}}